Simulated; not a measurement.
{"property": "migration barrier of a dopant or an impurity", "host": "Si", "host_structure": "diamond-cubic", "guest": "Zn", "defect": "interstitial Zn", "charge": 2, "unpaired_electrons": 0, "choice_of_charge": "A rough first look in r²SCAN tried the charges +2 and 0. This one was taken as the lowest of those over part of the gap. It needn't be the stable one at a given Fermi level.", "definition": "The highest point of the lowest path that was found on which the guest can travel without end in at least one direction, counted from the defect's lowest form (a form is a relaxed local minimum), at a fixed charge and spin. As for diffusion in equilibrium, the path needn't pass through that form, though a guest that starts there has to get out of it first. The guest may take a host atom's site while that atom stays beside it (within 3.3 Å for the lowest form, unless the path has a lower one, and about 4.7 Å on the way, or 0.3 Å more in the larger cell). It leaves out the energy to form the defect, and any trapping at others.", "method": "Plane-wave PAW DFT in our DFT code, on the host's r²SCAN lattice, with the supercell fixed and all atoms free. Forms were relaxed from many starts and joined by climbing-image elastic bands, in r²SCAN at 420 eV, in 64 sites with 2×2×2 k-points. The search then went on from its low forms and hops in 216 sites with one mean-value k-point. In all it took 31 relaxations and 9 bands in r²SCAN. r²SCAN's barrier is from single points on the deciding structures, at 520 eV with 2×2×2 k-points. HSE06's adds to each of those the change from r²SCAN to HSE06 in the 64-site cell, where both relaxed the forms and the bands. HSE06 had no search of its own. The barrier has no spin polarisation. Single points at 420 eV, with the searches' k-points, then tested the lowest form and the highest saddle against r²SCAN's triplet and, if that lay under 2.5 eV above, against a start with opposite spins. Warnings about magnetism can come from those. A charged cell has a uniform background, and no correction, which would nearly cancel in a barrier. There is no zero-point, thermal, spin–orbit or added dispersion term.", "known_errors": "Against measured barriers of interstitials, r²SCAN missed 13 in covalent semiconductors, mostly silicon, by 0.11 eV on average (at worst 0.75 too low); 5 of H, Li and He in TiO₂, SnO₂ and In₂O₃ by 0.42 eV on average (at worst 1.15 too low); and 10 loosely measured ones, most in nitrides, by 0.43 eV on average (at worst 1.15 too low). HSE06 did about as well. None was of a halogen or in HfO₂, ZrO₂ or Al₂O₃, and a measured barrier can include trapping or be along a harder direction. The search can miss a lower form or path. A second one, with other random starts and twice the effort, moved 3 of 97 barriers by over 0.1 eV. VASP, on the same structures, came within 0.02 eV of 18 r²SCAN barriers of closed-shell defects in hosts with a gap, on average, and 0.11 at worst.", "migration_barrier_eV": {"r2SCAN": 0.36, "HSE06": 0.42}, "r2SCAN_barrier_is_for_travel": "in all three dimensions", "directions": {"about": "These are r²SCAN's as relaxed, and those by extent count from form A. Directions and planes are in the conventional cell, and stand for their equivalents, which together may span more dimensions than one path does. All but the lowest had a lighter search, and so are upper bounds.", "r2SCAN_barriers_by_extent_of_travel_eV": {"in all three dimensions": 0.35}}, "path": {"about": "Structures and energies here are r²SCAN's as relaxed, before the final single points, and energies count from form A. A letter stands for all of a form's copies by symmetry, and a hop may be taken either way. Up to five of the lowest forms are listed, with those on the path. Other atoms than those named may lie well off their sites.", "forms": {"A": {"r2SCAN_energy_eV": 0.0, "is": "Zn between the sites. Nearest to the guest are 4 Si at 2.46 Å and 6 Si at 2.76 to 2.77 Å."}}, "hops": [{"hop": 1, "between": ["A", "A"], "largest_moves": "Zn by 2.4 Å", "r2SCAN_energies_along_it_eV": [0.0, 0.21, 0.35, 0.29, 0.1, 0.0], "is_the_highest": true}], "a_sequence_of_hops_that_repeats": [1], "at_the_highest_saddle": "Nearest to the guest are 6 Si at 2.40 to 2.41 Å."}, "r2SCAN_as_relaxed_by_sites_in_the_supercell_eV": {"64": 0.35, "216": 0.35, "64, for the larger cell's form and saddle": 0.35}, "structures": {"about": "The cells are the host's r²SCAN ones. The atoms are those within 4.5 Å of the guest, in Å from it, as r²SCAN relaxed them. The saddle needn't lie beside the lowest form.", "space_group": "Fd-3m (227)", "conventional_cell_ang": [[5.444, 0.0, 0.0], [0.0, 5.444, 0.0], [0.0, 0.0, 5.444]], "supercell_ang": [[0.0, -16.332, 0.0], [-16.332, 0.0, 0.0], [0.0, 0.0, -16.332]], "lowest_form": ["Zn 0.00 0.00 0.00", "Si -1.42 1.42 -1.42", "Si -1.41 -1.42 1.42", "Si 1.43 -1.42 -1.41", "Si 1.43 1.41 1.43", "Si 0.00 2.76 0.00", "Si 0.00 0.00 -2.76", "Si -2.76 0.00 0.00", "Si 2.77 -0.01 0.01", "Si 0.01 -2.77 0.01", "Si 0.01 -0.01 2.77"], "highest_saddle": ["Zn 0.00 0.00 0.00", "Si 0.72 2.17 -0.73", "Si 2.17 0.72 0.73", "Si -2.17 -0.72 -0.73", "Si -0.72 -2.17 0.73", "Si -0.73 0.73 -2.18", "Si 0.73 -0.73 2.18", "Si 2.03 -2.03 -2.03", "Si -2.03 2.03 2.03", "Si 0.69 -0.69 -3.43", "Si 3.43 -0.69 -0.69", "Si 0.69 -3.43 -0.69", "Si -0.69 0.69 3.43", "Si -0.69 3.43 0.69", "Si -3.43 0.69 0.69"]}, "warnings_in_any_run_including_those_set_aside": {"cutoff_below_recommended": "The cutoff of 420 eV is below the recommended 500 eV.", "lost_moment": "An atom or the cell lost its initial magnetic moment."}, "run_times": ["a first look at one charge, with several r²SCAN relaxations side by side, in our DFT code (65 atoms): 159 s on 16 vCPUs (AMD EPYC).", "a stretch of the search, which is many r²SCAN relaxations and elastic bands, in our DFT code, 2 runs (65 to 217 atoms): 683 to 870 s each on 16 vCPUs (AMD EPYC).", "r²SCAN single point, in our DFT code, 2 runs (65 atoms): 27 to 30 s each on 16 vCPUs (AMD EPYC).", "r²SCAN single point, at the higher cutoff and on the finer mesh, in our DFT code, 2 runs (217 atoms): 126 to 153 s each on 16 vCPUs (AMD EPYC).", "relaxations in r²SCAN and then in HSE06, in our DFT code (65 atoms): 81 s on 16 vCPUs (AMD EPYC).", "elastic bands in r²SCAN and then in HSE06, with their ends' relaxations, in our DFT code (65 atoms): 328 s on 16 vCPUs (AMD EPYC).", "HSE06 single point, in our DFT code (65 atoms): 71 s on 16 vCPUs (AMD EPYC).", "r²SCAN single points that test a closed shell against spin-polarised states, in our DFT code (217 atoms): 268 s on 16 vCPUs (AMD EPYC).", "r²SCAN and HSE06 single points that test a closed shell against spin-polarised states, in our DFT code, 2 runs (65 atoms): 487 to 492 s each on 16 vCPUs (AMD EPYC, Intel Xeon)."]}